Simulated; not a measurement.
{"formula": "Y2Rh3Zn", "space_group": "P6_3/mmc", "property": "orbital make-up of the electronic states", "method": {"name": "r²SCAN, with Löwdin's projections of the states", "program": "our DFT code", "known_error": "In our tests on 61 crystals, our DFT code and VASP agreed within 0.05 eV on a centre and 1 point on a share nine times in ten, but another choice of orbitals often changes a share by 10 to 60% of itself, and typically moves a centre by 0.1 eV, or by 0.3 for an early metal's d and 0.7 for a metal's p."}, "notes": ["Our DFT code projects the states on free atoms' orbitals, made orthogonal by Löwdin's method, and our own script averages over energy, so counts and shares are approximate.", "A shell's centre is the mean energy of the middle 80% of its filled states, over all its element's atoms, and its marks are the means around their 10% and 90% points. Its count includes its share of the bonds, so a formally empty shell has one too.", "In our tests against measurement (in arXiv:1505.05245 and arXiv:2007.11150), r²SCAN put the d states of Zn and Cd 1.6 to 3.2 eV too high.", "Energies are from the Fermi level, and states are counted down to −12 eV, or −17 for Y 4d and Zn 3d. A shell may have gaps between its marks, so its centre is a mean and needn't be a level. Weight in a distant band can pull a mark far out, and the centre too.", "Densities of states are of both spins, and are converged to about 5%, except beside narrow peaks and in dips. Those at the Fermi level are averaged over about 0.1 eV, so beside a steep edge they take in its tail.", "The rest of the states lies in shells that aren't named, such as most elements' outer s, or in no orbital, as between the atoms. Most metals' empty p shells aren't projected on, so their neighbours' counts and shares take in part of that weight.", "The d shell of Y is wide enough to take in part of the neighbours' states, so its weight in the filled states and at the Fermi level can be too high."], "values": {"filled_shells": {"Y 4d": {"electrons_per_atom": 2.1, "centre_eV": -2.22, "lower_mark_eV": -4.4, "upper_mark_eV": -0.3}, "Rh 4d": {"electrons_per_atom": 8.4, "centre_eV": -2.21, "lower_mark_eV": -3.8, "upper_mark_eV": -0.6}, "Zn 3d": {"electrons_per_atom": 9.9, "centre_eV": -7.06, "lower_mark_eV": -7.2, "upper_mark_eV": -6.7}}, "states_at_the_fermi_level_per_eV_per_atom": 0.79, "mean_states_per_eV_per_atom_in_ranges_from_the_fermi_level": {"−1.5 to 0 eV": 1.09, "−0.3 to 0 eV": 0.74, "0 to 0.3 eV": 0.53, "0 to 1.5 eV": 0.49}, "shares_at_the_fermi_level_percent": {"Rh 4d": 43, "Y 4d": 35, "Zn 3d": 1, "the rest": 21}, "states_at_the_fermi_level_per_eV_per_atom_of_its_element": {"Y 4d": 0.84, "Rh 4d": 0.68, "Zn 3d": 0.03}}, "structure": {"cell": {"a": 5.499, "c": 8.091}, "sites": [["Y", "4f", "1/3", "2/3", 0.0584], ["Rh", "6h", 0.833, 0.666, 0.25], ["Zn", "2a", 0, 0, 0]], "relaxed_in": "r²SCAN", "starting_structure": "a calculated one from the Alexandria database"}, "ground_state": {"method": "r²SCAN", "program": "our DFT code", "energy_above_hull_meV_per_atom": 21, "magnetic_order": "none"}, "notes_on_the_results": {"notes": ["Within 1.5 eV of the Fermi level the density of states, per eV and atom and averaged over about 0.1 eV, is highest (1.61) at −0.55 eV. Within 1.5 eV of the Fermi level it is lowest (0.35) at +0.30 eV.", "The remaining notes are on the crystal's structure and ground state.", "The crystal lies 21 meV per atom above another structure of this formula, one built by analogy with a form of Y₂Rh₃Pt, in space group R-3m."]}, "run_times": {"this_property": ["Our DFT code, r²SCAN single point with density of states (12 atoms, 320 k-points, 1,568-point k-mesh for the density of states): 17 s on 16 vCPUs (AMD EPYC)."]}}